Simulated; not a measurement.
{"formula": "ScNb4S8", "space_group": "P6_3/mmc", "property": "electric field gradients and quadrupole couplings", "method": {"name": "r²SCAN", "program": "dft", "known_error": "In our tests on 74 crystals, 83 quadrupole couplings of various elements lay typically 10% from the measured ones, and within 25% four times in five, though small ones can be far off."}, "notes": ["The gradients are for atoms at rest. Vzz is the tensor's principal value of largest size. A coupling is the size of eQVzz/h, for the isotope's tabulated quadrupole moment Q (Stone, IAEA, INDC(NDS)-0833, 2021). A site's number counts its element's sites in the structure's order."], "caution": "Some of these results are doubtful; see the notes after them.", "structure": {"cell": {"a": 6.713, "c": 12.902}, "sites": [["Sc", "2a", 0, 0, 0], ["Nb", "2b", 0, 0, 0.25], ["Nb", "6h", 0.4943, 0.9886, 0.25], ["S", "4f", "1/3", "2/3", 0.1276], ["S", "12k", 0.1677, 0.3354, 0.6293]], "relaxed_in": "r²SCAN", "starting_structure": "a guess, made by putting other elements into another crystal's structure, and relaxing or resizing it with learned potentials"}, "values": {"sites": {"Sc": {"Vzz_1e21_V_per_m2": -3.35, "asymmetry": 0.0, "isotope": "45Sc", "quadrupole_coupling_size_MHz": 17.8, "highest_NQR_line_MHz": 3.82}, "Nb1": {"Vzz_1e21_V_per_m2": -5.53, "asymmetry": 0.0, "Vzz_axis": "along c", "isotope": "93Nb", "quadrupole_coupling_size_MHz": 42.8, "highest_NQR_line_MHz": 7.13}, "Nb2": {"Vzz_1e21_V_per_m2": -3.94, "asymmetry": 0.04, "Vzz_axis": "along c", "isotope": "93Nb", "quadrupole_coupling_size_MHz": 30.5, "highest_NQR_line_MHz": 5.08}, "S1": {"Vzz_1e21_V_per_m2": -3.01, "asymmetry": 0.0, "isotope": "33S", "quadrupole_coupling_size_MHz": 5.05, "highest_NQR_line_MHz": 2.52}, "S2": {"Vzz_1e21_V_per_m2": -1.73, "asymmetry": 0.66, "isotope": "33S", "quadrupole_coupling_size_MHz": 2.9, "highest_NQR_line_MHz": 1.55}}}, "ground_state": {"method": "r²SCAN", "program": "dft", "energy_above_hull_meV_per_atom": 0, "magnetic_order": "none"}, "notes_on_the_results": {"notes": ["By Löwdin's projections, Nb1's d orbitals hold 4.17 electrons, and dxy + dx²−y² − (dxz + dyz)/2 − dz² is −0.06, with z along the axis of Vzz; Nb2's d orbitals hold 4.14 electrons, and dxy + dx²−y² − (dxz + dyz)/2 − dz² is +0.04, with z along the axis of Vzz. These counts move charge from anions to cations, so they compare only between sites with like neighbours, and to about 0.03 electron. A positive imbalance makes Vzz more positive, but uneven p orbitals, which aren't counted, often outweigh it.", "At Sc, S1 and S2, a coarser mesh of k-points may change the gradient by up to a quarter, or by 0.04 × 10²¹ V/m² where it is small.", "The remaining notes are on the crystal's structure and ground state.", "The ground state's Fermi level lies about 0.9 eV below a gap of about 0.3 eV, with 2 holes between them for every 26 atoms."]}, "run_times": {"this_property": ["r²SCAN single point with electric field gradients, 2 runs (26 atoms): 10 s (144 k-points) and 13 s (256 k-points) on 16 vCPUs (AMD EPYC).", "r²SCAN single point (26 atoms, 256 k-points, spin-polarised): 81 s on 16 vCPUs (AMD EPYC).", "Together these used 28 vCPU-minutes."]}}